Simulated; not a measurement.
{"formula": "ZrI5", "space_group": "P-1", "property": "Bader charges", "method": {"name": "r²SCAN+rVV10, with Bader's analysis of the density", "program": "our DFT code", "known_error": "In our tests on over 100 crystals, our DFT code's and VASP's mean charges of an element differed by 0.01 e in the median, and by about 0.3 e at most, in perchlorates, where our DFT code's match a calculation with all the electrons."}, "notes": ["Sites are numbered by element in the order of the structure's list, and are given only where an element's atoms differ by 0.05 e or more.", "A Bader charge is not an oxidation state: in a salt it's usually smaller, and in an alloy it also counts how the atoms share the space.", "Our own script averages the atoms' charges, and gives any maximum of the density on a bond between two like atoms of a non-metal or metalloid to those atoms.", "The values leave out spin–orbit coupling.", "The remaining notes are on the crystal's structure and ground state.", "With spin–orbit coupling a gap in r²SCAN+rVV10 is usually too narrow, so it needn't be nearer the real one than the gap without."], "caution": "The crystal's structure or ground state is in some doubt; see the notes after the results.", "structure": {"cell": {"a": 8.302, "b": 7.515, "c": 9.571, "alpha": 76.9, "beta": 66.19, "gamma": 71.93}, "sites": [["Zr", "2i", 0.1092, 0.1477, 0.2744], ["I", "2i", 0.0628, 0.1887, 0.5784], ["I", "2i", 0.1728, 0.0426, 0.9589], ["I", "2i", 0.2332, 0.6447, 0.7096], ["I", "2i", 0.2859, 0.4239, 0.1413], ["I", "2i", 0.435, 0.8541, 0.245]], "relaxed_in": "r²SCAN+rVV10", "starting_structure": "a calculated one from the Alexandria database"}, "values": {"mean_charges_e": {"Zr": 1.99, "I": -0.4}, "charges_of_unlike_sites_e": {"I1": -0.53, "I2": -0.11, "I3": -0.49, "I4": -0.44, "I5": -0.42}, "mean_basin_volumes_Å3": {"Zr": 14.6, "I": 46.9}}, "ground_state": {"method": "r²SCAN+rVV10", "program": "our DFT code", "energy_above_hull_meV_per_atom": 64, "magnetic_order": "none"}, "notes_on_the_results": {"notes": ["The basins leave out 4% of the cell, where the density is under 0.001 electrons per bohr³.", "The remaining notes are on the crystal's structure and ground state.", "At its size, the gap in r²SCAN+rVV10 is typically 20 to 40% too narrow, by our tests, and can be under half the real one."]}, "run_times": {"this_property": ["Our DFT code, r²SCAN+rVV10 single point with Bader charges (12 atoms, 80 k-points): 50 s on 16 vCPUs (Intel Xeon)."]}}